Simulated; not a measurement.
{"formula": "C12H14ClNO2S", "space_group": "P-1", "property": "band gap", "method": {"name": "HSE06, without phonons or spin–orbit coupling, but for the values that name the coupling", "program": "dft", "known_error": "In our tests on crystals of molecules or rare-gas atoms, HSE06's gap was 2 to 4.6 eV narrower than our G₀W₀'s and 3.8 narrower than one measured band gap, though 0.3 above one edge of absorption."}, "notes": ["Coordinates of k are in the reciprocal axes of the conventional cell."], "structure": {"cell": {"a": 7.757, "b": 9.328, "c": 9.834, "alpha": 69.26, "beta": 75.26, "gamma": 69.88}, "sites": [["C", "2i", 0.0428, 0.0876, 0.1965], ["C", "2i", 0.0476, 0.2019, 0.3805], ["C", "2i", 0.1261, 0.641, 0.176], ["C", "2i", 0.138, 0.7946, 0.5649], ["C", "2i", 0.1434, 0.9037, 0.7488], ["C", "2i", 0.1373, 0.1416, 0.2614], ["C", "2i", 0.1447, 0.3449, 0.642], ["C", "2i", 0.1524, 0.2635, 0.4436], ["C", "2i", 0.2028, 0.5599, 0.0569], ["C", "2i", 0.2356, 0.8462, 0.6298], ["C", "2i", 0.3993, 0.4072, 0.7505], ["C", "2i", 0.4493, 0.2566, 0.877], ["H", "2i", 0.1102, 0.0415, 0.1036], ["H", "2i", 0.1076, 0.6049, 0.9767], ["H", "2i", 0.11, 0.7695, 0.1351], ["H", "2i", 0.2061, 0.7492, 0.4718], ["H", "2i", 0.2083, 0.588, 0.2655], ["H", "2i", 0.2262, 0.4312, 0.1043], ["H", "2i", 0.2823, 0.1372, 0.2214], ["H", "2i", 0.2755, 0.4954, 0.7822], ["H", "2i", 0.3347, 0.5838, -0.0011], ["H", "2i", 0.3334, 0.2042, 0.923], ["H", "2i", 0.381, 0.8397, 0.5907], ["H", "2i", 0.4303, 0.8324, 0.1593], ["H", "2i", 0.4831, 0.2836, 0.9648], ["H", "2i", 0.4886, 0.5355, 0.2935], ["O", "2i", 0.0584, 0.3806, 0.7653], ["O", "2i", 0.3062, 0.2814, 0.3804], ["N", "2i", 0.0622, 0.2992, 0.5723], ["S", "2i", 0.3691, 0.3677, 0.5907], ["Cl", "2i", 0.2658, 0.9645, 0.8336]], "relaxed_in": "r²SCAN+rVV10", "starting_structure": "a measured one from the Crystallography Open Database"}, "values": {"band_gap_eV": 4.02, "gap_type": "indirect", "valence_top_at": "Γ", "conduction_bottom_at": "zone-boundary point k = (0.5, 0.5, 0)", "least_direct_gap_eV": 4.11, "least_direct_gap_at": "Γ", "band_gap_with_spin_orbit_eV": 4.02}, "ground_state": {"method": "r²SCAN+rVV10", "program": "dft", "energy_above_hull_meV_per_atom": 219, "band_gap_eV": 3.19, "magnetic_order": "none"}, "notes_on_the_results": {"notes": ["Spin–orbit coupling doesn't change the gap in r²SCAN on this structure, and so is taken not to change HSE06's."]}, "run_times": {"this_property": ["HSE06 single point with band energies (62 atoms, 12 k-points, bands at 6 k-points): 34 s on 32 vCPUs (Intel Xeon).", "r²SCAN single point, 2 runs (62 atoms): 11 s (3×3×3 k-mesh) and 19 s (60 k-points) on 16 vCPUs.", "r²SCAN single point with band energies, 3 runs (62 atoms, 3×3×3 k-mesh): from 17 s (bands at 75 k-points) to 23 s (bands at 95 k-points) on 16 vCPUs, summing to 57 s.", "r²SCAN+SOC single point with band energies (62 atoms, 3×3×3 k-mesh, with a search for the band edges over many further k-points): 20 s on 16 vCPUs (AMD EPYC).", "Together these used 47 vCPU-minutes.", "Of these, the runs added for a study of the band edges with spin–orbit coupling (methods run: r²SCAN, r²SCAN+SOC) used 29 vCPU-minutes.", "A calculation may also rest on runs that weren't added for it."]}}